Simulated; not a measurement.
{"formula": "YTe", "space_group": "Fm-3m", "property": "surface energy and work function", "of": {"face": "(1 1 1)", "terminations": ["Y, with Te at 1.77 Å beneath it as cut", "Te, with Y at 1.77 Å beneath it as cut"]}, "method": {"name": "r²SCAN+rVV10 on a slab", "program": "dft", "known_error": "In our r²SCAN tests, work functions were 0.2 eV too low on average and up to 0.7 (37 faces of 16 crystals), and five elements' mean surface energies within 21% of measurement; compounds' are untested."}, "notes": ["The surface stress is rough: in our test on one face of a metal, it went from 0.8 to 1.9 N/m with the mesh and the thickness.", "The cut breaks 18.4 Y–Te (3.07 Å) bonds per nm², for the two new faces together.", "The slab's two sides differ, so its energy and stress are their means, and any pair of numbers is in the order of the terminations.", "The slab is bare and stoichiometric. A learned potential (PET-OMat) chose its cut and starting positions, from which r²SCAN+rVV10 relaxed it, with its middle held. A reconstruction may have been missed, and no other thickness was tried.", "The values leave out spin–orbit coupling.", "The remaining notes are on the crystal's structure and ground state.", "A real form can lie above another if it is made at high pressure or temperature. DFT can also misrank two forms, as r²SCAN puts rutile above anatase, and hcp Co above bcc."], "caution": "The crystal's structure or ground state is in some doubt; see the notes after the results.", "values": {"mean_surface_energy_J_per_m2": 1.06, "work_function_eV": [3.67, 4.92], "mean_tensile_surface_stress_averaged_over_directions_N_per_m": 0.8, "outer_atoms_move_out_from_slab_middle_A": [{"Y": -0.09}, {"Te": 0.04}]}, "structure": {"cell": {"a": 6.138}, "sites": [["Y", "4a", 0, 0, 0], ["Te", "4b", 0.5, 0.5, 0.5]], "relaxed_in": "r²SCAN+rVV10", "starting_structure": "a measured one from the Crystallography Open Database", "slab": {"atoms": 8, "thickness_A": 14.2, "surface_cell": {"a": 4.34, "b": 4.34, "gamma": 120.0}}}, "ground_state": {"method": "r²SCAN+rVV10", "program": "dft", "energy_above_hull_meV_per_atom": 35, "magnetic_order": "none"}, "notes_on_the_results": {"notes": ["Another cut of this face gives 0.97 J/m².", "Another cut of this face gives 1.11 J/m².", "The remaining notes are on the crystal's structure and ground state.", "The crystal lies 35 meV per atom above another structure of this formula, one built by analogy with a form of ScTe, in space group P6_3/mmc."]}, "run_times": {"this_property": ["The learned potential PET-OMat, first guess at the structure, which DFT may not use (2 atoms): 10 s on 4 vCPUs (AMD EPYC).", "The learned potential PET-OMat, screening and relaxations of candidate slabs, 3 runs (at most 112 atoms): from 19 s (1 face) to 44 s (8 faces) on 16 vCPUs (AMD EPYC), summing to 94 s.", "r²SCAN+rVV10 relaxation in a fixed cell, 6 runs (cell with vacuum): from 11 s (10 atoms, 81 k-points, 4 steps) to 38 s (28 atoms, 30 k-points, 4 steps) on 16 vCPUs (AMD EPYC), summing to 2.2 min.", "r²SCAN+rVV10 single point, 7 runs: from 24 s (10 atoms, 169 k-points, cell with vacuum) to 64 s (4 atoms, 1,976 k-points) on 4 vCPUs (AMD EPYC), summing to 4.3 min.", "r²SCAN+rVV10 single point, 4 runs (cell with vacuum): from 19 s (14 atoms, 117 k-points) to 33 s (28 atoms, 63 k-points) on 16 vCPUs (AMD EPYC), summing to 1.7 min.", "Together these used 1.8 vCPU-hours.", "These runs were for 6 cuts of its faces together."]}}